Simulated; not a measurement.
{"film": "amorphous In–Ga–Zn oxide (In:Ga:Zn = 1:1:2)", "defect": "one added H", "series": "Added H atoms in amorphous In–Ga–Zn oxide (In:Ga:Zn = 1:1:2), from site to site", "method": "Plane-wave PAW DFT in our DFT code, at the one k-point (¼, ¼, ¼) and at the film's own fixed lattice. r²SCAN found the structures, with the middle of a smooth cutoff at 330 eV in the searches and then at 540 eV. HSE06, DD-PBE0 and HISS are single points at those structures, at 510 eV. DD-PBE0 has 1/ε∞ = 0.28 of exact exchange, by the film's calculated ε∞, and HISS is a double range-separated hybrid. An even number of electrons was relaxed without spin, and then tested for a lower magnetic state in r²SCAN, but in the hybrids only at saddles with a narrow gap. \"HSE06, relaxed\" is no single point, but has each structure converged again in HSE06. At each charge DFT relaxed starting structures about the site, and for a full shell that stayed there a learned potential proposed more. The lowest form at the site was taken, which needn't be the lowest in the cell. Where hops were searched, it then settled, step by step, into any lower minimum that it reaches with its electrons kept, either over less than 0.2 eV or, if that minimum is no hop away, by a way no higher than its lowest hop. Values are for the settled form unless they say otherwise. H was searched throughout one sphere, of radius 3.5 Å about an O, so its forms lie at different places. At +1 it's a hydroxyl. At −1 it was searched as H⁻ on metal, and separately as a hydroxyl beside two electrons that metals trap within 4.2 Å of the H, and a level takes the lower of those in each method unless it says otherwise. That second search mostly began by drawing two metals together as the O between them made way. It had no learned potential, hops or settling, so how fast its form arises is unknown, and charge 0 wasn't started from it. A hop moves an O or H by over 1.5 Å to another site, or changes what an H is bonded to. It keeps any trapped electrons at every minimum and saddle on its way, and in r²SCAN has a barrier back of at least 0.15 eV. Its barrier is r²SCAN's highest saddle over the start, with no zero-point energy or correction for images. Where it has several, those within 0.1 eV of that one were tested too, and some lower ones, as where its prefactor is large. Its rate adds the waiting time over any of them that lengthens the wait by a quarter or more in some method. An untested one may still be the slowest. A rate is along that one way, and counts no time in any minimum but the start. A hop's end may fall further. A single hop may be undone, so these aren't the activation energies of diffusion. Climbing-image nudged elastic bands (NEBs) ran towards the likeliest neighbouring minima. A saddle was sought at each hump, and any that converged was relaxed down both sides, until saddles, or NEBs with no hump, joined the two ends, or a few rounds had run. The lowest hops found are given, with each sort of end in turn. Rates are from harmonic transition-state theory with quantum modes and no thermal expansion, times Skodje and Truhlar's tunnelling factor for a parabolic barrier. A prefactor is one saddle's rate divided by exp(−barrier/kT), so it includes the zero-point energy, which the barrier leaves out. Every method's rate has r²SCAN's prefactor, in which any other mode within 15 cm⁻¹ of zero counts as 15. The modes are the whole cell's, at the lower cutoff. Structures and charges are r²SCAN's. In, Ga and Zn count as bonded to O within 2.65, 2.35 and 2.5 Å, and to H within 2.45, 2.2 and 2.25. A bond to O is broken or made if it passes that by 0.15 Å on both sides. Coordinates are in Å from the O, the vacant site, the H or the middle of two H.", "film's_making": "The film is modelled by 8 cubic, periodic and stoichiometric cells of 162 atoms, with no surface and no hydrogen of their own. A learned potential cooled each from a melt, at 30 K/ps from 1,900 to 700 K, at no pressure. Most compositions were cooled more slowly, but those like this one then tend to crystallise. r²SCAN relaxed the cells to zero pressure, though a cube keeps a shear stress of about 1 GPa, and aged them: it put a vacancy (neutral, and +2) or a proton at each O, or a hydride beside each metal atom, relaxed, undid that and relaxed again, and kept any form that was over 0.04 eV lower with no O–O or metal–metal bond. A wider search can still find lower ones. A sputtered or ALD film isn't made so, and its structure may differ.", "known_errors": "At 34 sites r²SCAN's search was repeated with twice the effort and another seed. Of their 50 lowest barriers, 37 stayed within 0.05 eV. The rest moved by a median of 24%, and three several-fold, mostly as the defect began in another form. At the full cutoff and with opposite finite differences, 12 hops' r²SCAN prefactors moved by 0.08 of a decade (root mean square; 20%), but the harmonic approximation itself wasn't tested. Converged again in cells eight times as large, in r²SCAN at the lower cutoff, 61 barriers moved by 0.10 eV (root mean square; 12% of their mean), and most where the defect rearranges the film widely. Nine more had saddles whose filled level lay over r²SCAN's conduction edge or within 0.3 eV of it, and at least four of those ionised. Even with their electrons kept at the defect, the nine fell by 25% on average (17% in HSE06 at those structures), and two by over 75%. At the same structures, 31 r²SCAN barriers differed in VASP by 0.05 eV (root mean square; 6%). Against the RPA at the same structures, 36 barriers of defects with H were on average 12% lower in r²SCAN, and 7 to 8% in HSE06 and DD-PBE0, while HISS's scattered by 12%. For 24 of bare vacancies, the root mean square difference was 5% in HSE06 and DD-PBE0, 10% in r²SCAN and 14% in HISS. ", "lab_check": "We found no measurement of single hops in a film, or of H⁻'s, so only H⁺'s long-range diffusion was tested. For H⁺ in crystalline In₂O₃, HSE06's diffusivity at 450 °C was 6 times the measured one, within our bar of 30 times, but its activation energy was 44% (0.21 eV) too high, which misses our bar of 25%. In amorphous InGaZnO₄, HSE06's diffusivity (a geometric mean of eight cells) was off from four measured ones by a factor of 12 (from the logarithms' root mean square), within the bar of 30, being about 12 times too low at 100 °C and 19 times too high at 400. Its activation energy was 54% (0.44 eV) over the slope through those four, which misses the bar of 25%, and the other methods' were 46 to 68% over. The search was widened after the first comparison, in which HSE06 had a factor of 14 and 61%. The four are from one study, by way of a later paper's figure, of films rich in H whose ratio we took to be 1:1:1, and don't lie on one line: deuterium's slope up to 200 °C is 0.89 eV, and H's from 300 °C is 1.29. In crystalline ZnO, where we set no bar as measured slopes disagree, HSE06's diffusivity at 300 °C was about 85 times two measured ones, which traps may lower. Models of films' anneals and transistors' drift that were built on like calculations have missed their tests against measurements.", "cell": {"atoms": "In18 Ga18 Zn36 O90", "side_Å": 12.81, "film's_density_g/cm³": 5.67}, "site": "cell 1, site 81, an O that was chosen at random, apart from its cell's others", "charges": [{"charge": "+1", "start": {"hydrogen_is": "a hydroxyl", "hydrogen": [{"nearest_O_Å": 0.984, "next_O_Å": 1.78, "between_those_O_Å": 2.7, "nearest_O's_metals": "Zn at 1.92 Å (4 O), Zn at 2.01 Å (4 O), In at 2.51 Å (6 O)", "Bader_charge_e": 0.62}]}, "search": "15 relaxations at neighbouring places, 61 NEBs and 78 saddles, after pooling with another search in this cell", "hops": [{"hop": "the proton moves to another O", "saddles_on_the_way": 1, "H_moves_Å": [1.52], "film's_change": {"furthest_move": "O by 0.53 Å", "move_over_0.5_Å": "1 O"}, "saddle": {"its_unstable_mode_moves_most": "H", "hydrogen": [{"nearest_O_Å": 1.175, "next_O_Å": 1.36, "between_those_O_Å": 2.53, "nearest_O's_metals": "Ga at 1.93 Å (4 O), Zn at 2.14 Å (4 O), In at 2.40 Å (6 O)", "Bader_charge_e": 0.61}], "atoms_within_3.5_Å_of_the_moving_H_xyz": "H 0.00 0.00 0.00; O 0.04 0.93 0.71; O -0.18 -1.13 -0.75; Zn -1.65 -1.72 0.29; O 1.89 0.62 -1.52; Ga 1.27 0.61 2.16; Zn -1.82 1.05 1.75; Ga 0.45 1.39 -2.43; Zn 1.30 -2.32 -1.16; In 1.89 2.22 -0.12; O -1.29 1.01 -2.45; O -2.05 -0.87 1.97; O -2.99 -0.75 -0.87; O 1.07 -1.02 2.87; Zn -2.73 1.33 -1.14; O 2.87 0.92 1.32; In -1.87 -1.02 -2.61", "imaginary_wavenumber_cm⁻¹": 906}, "end": {"hydrogen_is": "a hydroxyl", "hydrogen": [{"nearest_O_Å": 0.988, "next_O_Å": 2.15, "between_those_O_Å": 3.13, "nearest_O's_metals": "Ga at 1.98 Å (4 O), Zn at 2.19 Å (4 O), In at 2.42 Å (6 O)", "Bader_charge_e": 0.6}]}, "end_over_the_start_eV": {"r²SCAN": 0.7, "HSE06": 0.75, "DD-PBE0": 0.76, "HISS": 0.81}, "barrier_eV": {"r²SCAN": 0.89, "HSE06": 0.99, "DD-PBE0": 1.02, "HISS": 1.17, "HSE06, relaxed": 0.99}, "barrier's_range_across_methods": {"eV": 0.27, "percent_of_their_mean": 27}, "zero-point_change_eV": -0.14, "rates": {"100 °C": {"prefactor_THz": 370.0, "log10_of_the_rate_per_second": {"r²SCAN": 2.5, "HSE06": 1.2, "DD-PBE0": 0.8, "HISS": -1.2, "HSE06, relaxed": 1.2}, "range_in_decades": 3.7, "H's_rate_over_D's": 3.9}, "250 °C": {"prefactor_THz": 110.0, "log10_of_the_rate_per_second": {"r²SCAN": 5.4, "HSE06": 4.5, "DD-PBE0": 4.2, "HISS": 2.8, "HSE06, relaxed": 4.5}, "range_in_decades": 2.6, "H's_rate_over_D's": 2.7}, "400 °C": {"prefactor_THz": 59.0, "log10_of_the_rate_per_second": {"r²SCAN": 7.1, "HSE06": 6.4, "DD-PBE0": 6.1, "HISS": 5.0, "HSE06, relaxed": 6.4}, "range_in_decades": 2.0, "H's_rate_over_D's": 2.2}}, "notes": ["At the end, relaxing in HSE06 led to another structure, with a move of 0.5 Å, so that has no value."]}, {"hop": "the proton moves to another O", "saddles_on_the_way": 5, "H_moves_Å": [4.06], "film's_change": {"furthest_move": "Zn by 1.84 Å", "move_over_0.5_Å": "2 Zn, 11 O and 2 Ga", "bonds_broken": "2 In–O and 5 Zn–O", "bonds_made": "1 In–O, 1 Ga–O and 5 Zn–O"}, "saddle": {"its_unstable_mode_moves_most": "H", "hydrogen": [{"nearest_O_Å": 1.166, "next_O_Å": 1.26, "between_those_O_Å": 2.4, "nearest_O's_metals": "Ga at 1.87 Å (4 O), In at 2.13 Å (5 O), In at 2.32 Å (6 O)", "Bader_charge_e": 0.61}], "atoms_within_3.5_Å_of_the_moving_H_xyz": "H 0.00 0.00 0.00; O 0.61 0.91 0.39; O -0.77 -0.99 -0.04; In -1.10 1.05 1.64; Ga -2.28 -0.14 -0.84; Ga -0.04 -1.73 -1.76; In 2.49 -0.41 0.11; O 1.59 -0.77 -1.82; O -1.97 1.65 -0.29; O -0.20 -0.62 2.68; Zn 0.42 -2.21 1.61; Ga 1.31 2.47 -0.39; O -1.51 -0.64 -2.47; O 1.88 -2.52 0.43; O 2.90 1.64 -0.85; O 2.75 -0.15 2.14", "imaginary_wavenumber_cm⁻¹": 638}, "end": {"hydrogen_is": "a hydroxyl", "hydrogen": [{"nearest_O_Å": 0.98, "next_O_Å": 1.94, "between_those_O_Å": 2.7, "nearest_O's_metals": "Ga at 1.92 Å (4 O), In at 2.12 Å (6 O), In at 2.40 Å (6 O)", "Bader_charge_e": 0.6}]}, "end_over_the_start_eV": {"r²SCAN": 0.94, "HSE06": 1.09, "DD-PBE0": 1.13, "HISS": 1.29, "HSE06, relaxed": 1.06}, "barrier_eV": {"r²SCAN": 1.15, "HSE06": 1.29, "DD-PBE0": 1.33, "HISS": 1.49, "HSE06, relaxed": 1.25}, "barrier's_range_across_methods": {"eV": 0.34, "percent_of_their_mean": 26}, "zero-point_change_eV": -0.17, "other_saddles_that_slow_it": [{"over_r²SCAN's_highest_eV": {"r²SCAN": -0.07, "HSE06": -0.13, "DD-PBE0": -0.16, "HISS": -0.28}, "imaginary_wavenumber_cm⁻¹": 259, "zero-point_change_eV": -0.03, "prefactor_THz": {"100 °C": 290.0, "250 °C": 300.0, "400 °C": 320.0}}], "rates": {"100 °C": {"prefactor_THz": 31000.0, "log10_of_the_rate_per_second": {"r²SCAN": -0.1, "HSE06": -1.4, "DD-PBE0": -1.8, "HISS": -3.7, "HSE06, relaxed": -0.8}, "range_in_decades": 3.6, "H's_rate_over_D's": 1.4}, "250 °C": {"prefactor_THz": 11000.0, "log10_of_the_rate_per_second": {"r²SCAN": 4.1, "HSE06": 3.2, "DD-PBE0": 2.9, "HISS": 1.7, "HSE06, relaxed": 3.5}, "range_in_decades": 2.4, "H's_rate_over_D's": 1.3}, "400 °C": {"prefactor_THz": 6500.0, "log10_of_the_rate_per_second": {"r²SCAN": 6.4, "HSE06": 5.7, "DD-PBE0": 5.5, "HISS": 4.6, "HSE06, relaxed": 6.0}, "range_in_decades": 1.8, "H's_rate_over_D's": 1.3}}, "notes": ["Its prefactor is unusually large, as the modes are much softer at the saddle. The harmonic rate may be too high.", "Its rates, and H's over D's (in r²SCAN), count the other saddle given too, while the barrier and the prefactor beside them are those of r²SCAN's highest alone. A height over it is from single points at both saddles, as the search left them, with spin tested only at a narrow gap. Relaxed HSE06 takes HSE06's."]}, {"hop": "the proton moves to another O", "saddles_on_the_way": 4, "at_the_highest": "a rearrangement on the way", "H_moves_Å": [3.04], "film's_change": {"furthest_move": "Zn by 1.27 Å", "move_over_0.5_Å": "3 Zn, 6 O and 1 In", "bonds_broken": "2 In–O and 4 Zn–O", "bonds_made": "3 In–O and 3 Zn–O"}, "saddle": {"its_unstable_mode_moves_most": "H", "hydrogen": [{"nearest_O_Å": 0.974, "next_O_Å": 2.05, "between_those_O_Å": 2.97, "nearest_O's_metals": "Zn at 1.86 Å (3 O), Zn at 1.98 Å (4 O)", "Bader_charge_e": 0.59}], "atoms_within_3.5_Å_of_the_moving_H_xyz": "H 0.00 0.00 0.00; O -0.52 -0.02 -0.82; O 0.44 0.59 1.92; Zn -1.94 1.02 -0.21; O 2.05 -0.83 -0.08; Zn 1.00 -0.83 -1.81; Ga 1.82 -0.68 1.92; O 0.57 -2.06 1.87; Zn -1.29 0.04 2.60; Ga 0.67 2.36 1.66; O 1.35 2.15 -1.74; O -0.47 3.13 0.39; O -2.50 1.24 1.56; O 0.19 -2.64 -1.82; Zn 3.11 0.85 -0.05; O -1.92 -2.65 -0.08; In 0.07 -3.30 0.29", "imaginary_wavenumber_cm⁻¹": 53}, "end": {"hydrogen_is": "a hydroxyl", "hydrogen": [{"nearest_O_Å": 1.026, "next_O_Å": 1.6, "between_those_O_Å": 2.59, "nearest_O's_metals": "Ga at 1.87 Å (4 O), Zn at 2.09 Å (4 O), In at 2.53 Å (6 O)", "Bader_charge_e": 0.62}]}, "end_over_the_start_eV": {"r²SCAN": 0.89, "HSE06": 0.97, "DD-PBE0": 0.98, "HISS": 1.01, "HSE06, relaxed": 0.97}, "barrier_eV": {"r²SCAN": 1.16, "HSE06": 1.17, "DD-PBE0": 1.17, "HISS": 1.11, "HSE06, relaxed": 1.17}, "barrier's_range_across_methods": {"eV": 0.06, "percent_of_their_mean": 5}, "zero-point_change_eV": -0.01, "rates": {"100 °C": {"prefactor_THz": 180.0, "log10_of_the_rate_per_second": {"r²SCAN": -1.4, "HSE06": -1.6, "DD-PBE0": -1.6, "HISS": -0.8, "HSE06, relaxed": -1.6}, "range_in_decades": 0.8, "H's_rate_over_D's": 1.0}, "250 °C": {"prefactor_THz": 220.0, "log10_of_the_rate_per_second": {"r²SCAN": 3.1, "HSE06": 3.0, "DD-PBE0": 3.1, "HISS": 3.6, "HSE06, relaxed": 3.0}, "range_in_decades": 0.6, "H's_rate_over_D's": 1.0}, "400 °C": {"prefactor_THz": 240.0, "log10_of_the_rate_per_second": {"r²SCAN": 5.7, "HSE06": 5.6, "DD-PBE0": 5.6, "HISS": 6.0, "HSE06, relaxed": 5.6}, "range_in_decades": 0.4, "H's_rate_over_D's": 1.0}}}, {"hop": "the proton moves to another O", "saddles_on_the_way": 4, "at_the_highest": "a rearrangement on the way", "H_moves_Å": [0.52], "film's_change": {"furthest_move": "Zn by 1.78 Å", "move_over_0.5_Å": "3 Zn, 1 Ga, 5 O and 1 In", "bonds_broken": "3 In–O, 1 Ga–O and 4 Zn–O", "bonds_made": "1 In–O, 1 Ga–O and 2 Zn–O"}, "saddle": {"its_unstable_mode_moves_most": "Ga", "hydrogen": [{"nearest_O_Å": 1.018, "next_O_Å": 1.59, "between_those_O_Å": 2.6, "nearest_O's_metals": "Ga at 1.92 Å (4 O), Ga at 2.09 Å (5 O)", "Bader_charge_e": 0.6}], "moving_O's_metals": "Ga at 1.88 Å (5 O), Zn at 1.93 Å (4 O), Zn at 2.02 Å (5 O)", "atoms_within_3.5_Å_of_the_moving_O_xyz": "O 0.00 0.00 0.00; Ga 1.30 -1.21 0.61; Zn -1.50 -0.62 -1.05; Zn 1.07 0.34 -1.68; Ga -1.07 0.44 2.16; O 0.37 -0.80 2.44; O 0.12 2.37 -1.53; Zn 0.12 2.85 0.34; O 1.79 -1.80 -1.46; O -0.20 -0.38 -2.90; O -2.62 0.01 1.41; H -0.32 -1.53 2.60; O 3.03 -0.42 0.46; O -0.41 2.19 2.16; O -1.90 -2.46 -0.47; O 1.17 -3.03 1.02", "imaginary_wavenumber_cm⁻¹": 73}, "end": {"hydrogen_is": "a hydroxyl", "hydrogen": [{"nearest_O_Å": 1.049, "next_O_Å": 1.48, "between_those_O_Å": 2.52, "nearest_O's_metals": "Ga at 1.93 Å (4 O), Ga at 1.95 Å (4 O)", "Bader_charge_e": 0.62}]}, "end_over_the_start_eV": {"r²SCAN": 1.13, "HSE06": 1.25, "DD-PBE0": 1.31, "HISS": 1.44, "HSE06, relaxed": 1.23}, "barrier_eV": {"r²SCAN": 1.37, "HSE06": 1.53, "DD-PBE0": 1.59, "HISS": 1.79, "HSE06, relaxed": 1.5}, "barrier's_range_across_methods": {"eV": 0.42, "percent_of_their_mean": 27}, "zero-point_change_eV": -0.13, "rates": {"100 °C": {"prefactor_THz": 290000.0, "log10_of_the_rate_per_second": {"r²SCAN": -1.0, "HSE06": -3.2, "DD-PBE0": -4.0, "HISS": -6.7, "HSE06, relaxed": -2.8}, "range_in_decades": 5.7, "H's_rate_over_D's": 1.2}, "250 °C": {"prefactor_THz": 180000.0, "log10_of_the_rate_per_second": {"r²SCAN": 4.1, "HSE06": 2.5, "DD-PBE0": 1.9, "HISS": 0.0, "HSE06, relaxed": 2.8}, "range_in_decades": 4.1, "H's_rate_over_D's": 1.2}, "400 °C": {"prefactor_THz": 140000.0, "log10_of_the_rate_per_second": {"r²SCAN": 6.9, "HSE06": 5.7, "DD-PBE0": 5.2, "HISS": 3.7, "HSE06, relaxed": 5.9}, "range_in_decades": 3.2, "H's_rate_over_D's": 1.1}}, "notes": ["Its prefactor is unusually large, as the modes are much softer at the saddle. The harmonic rate may be too high, or another of its saddles may limit it."]}], "notes": ["The search ended while the defect was still finding lower forms, so few of this one's hops were tried."]}, {"charge": "−1", "start": {"hydrogen_is": "H on metal", "hydrogen": [{"nearest_O_Å": 2.471, "its_metals": "Zn at 1.68 Å (4 O), Ga at 1.70 Å (4 O)", "Bader_charge_e": -0.43}]}, "search": "22 relaxations at neighbouring places, 19 NEBs and 21 saddles", "ionising": "It can give electrons to the conduction band, as it becomes a hydroxyl. In r²SCAN the lowest such way found has its top 1.20 eV over the start. That is only an upper bound, and has no rate, since the band lies well over its true edge at this k-point.", "hops": [{"hop": "H moves among the metals", "saddles_on_the_way": 2, "H_moves_Å": [3.85], "film's_change": {"furthest_move": "O by 0.78 Å", "move_over_0.5_Å": "2 O and 1 Zn", "bonds_broken": "3 Zn–O", "bonds_made": "2 Zn–O"}, "saddle": {"its_unstable_mode_moves_most": "H", "hydrogen": [{"nearest_O_Å": 2.448, "its_metals": "Zn at 1.57 Å (4 O)", "Bader_charge_e": -0.38}], "atoms_within_3.5_Å_of_the_moving_H_xyz": "H 0.00 0.00 0.00; Zn 0.00 0.83 -1.33; O 0.94 -0.79 2.12; O 0.61 -1.05 -2.19; O 0.33 2.51 -0.03; O -1.80 0.57 1.69; Ga -0.81 2.05 1.30; Zn 1.98 -1.62 -0.93; O -1.57 -2.30 0.40; Ga -2.60 -0.84 0.84; In 0.18 -2.69 1.60; Zn -0.60 -0.17 3.12; Ga 2.61 -0.30 1.82; O -1.49 1.04 -2.65", "imaginary_wavenumber_cm⁻¹": 207}, "end": {"hydrogen_is": "H on metal", "hydrogen": [{"nearest_O_Å": 2.363, "its_metals": "Zn at 1.73 Å (3 O), Zn at 1.77 Å (4 O)", "Bader_charge_e": -0.48}]}, "end_over_the_start_eV": {"r²SCAN": -0.01, "HSE06": 0.04, "DD-PBE0": 0.07, "HISS": 0.22, "HSE06, relaxed": 0.04}, "barrier_eV": {"r²SCAN": 0.65, "HSE06": 0.73, "DD-PBE0": 0.76, "HISS": 0.88, "HSE06, relaxed": 0.73}, "barrier's_range_across_methods": {"eV": 0.23, "percent_of_their_mean": 30}, "zero-point_change_eV": -0.07, "rates": {"100 °C": {"prefactor_THz": 200.0, "log10_of_the_rate_per_second": {"r²SCAN": 5.5, "HSE06": 4.4, "DD-PBE0": 4.0, "HISS": 2.4, "HSE06, relaxed": 4.4}, "range_in_decades": 3.1, "H's_rate_over_D's": 1.5}, "250 °C": {"prefactor_THz": 150.0, "log10_of_the_rate_per_second": {"r²SCAN": 7.9, "HSE06": 7.1, "DD-PBE0": 6.8, "HISS": 5.7, "HSE06, relaxed": 7.1}, "range_in_decades": 2.2, "H's_rate_over_D's": 1.3}, "400 °C": {"prefactor_THz": 130.0, "log10_of_the_rate_per_second": {"r²SCAN": 9.2, "HSE06": 8.6, "DD-PBE0": 8.4, "HISS": 7.5, "HSE06, relaxed": 8.6}, "range_in_decades": 1.7, "H's_rate_over_D's": 1.3}}}, {"hop": "H moves among the metals", "saddles_on_the_way": 2, "H_moves_Å": [2.98], "film's_change": {"furthest_move": "Zn by 0.69 Å", "move_over_0.5_Å": "2 Zn, 3 O and 1 In", "bonds_broken": "1 Zn–O", "bonds_made": "1 In–O and 1 Zn–O"}, "saddle": {"its_unstable_mode_moves_most": "H", "hydrogen": [{"nearest_O_Å": 2.395, "its_metals": "Zn at 1.59 Å (3 O)", "Bader_charge_e": -0.42}], "atoms_within_3.5_Å_of_the_moving_H_xyz": "H 0.00 0.00 0.00; Zn -0.66 1.23 -0.77; Ga 1.72 1.13 0.82; Ga -1.69 -1.37 0.52; O -1.74 0.14 1.63; O 1.28 1.91 -0.89; O 1.45 -0.26 2.00; O -0.82 -2.14 -1.01; O -0.73 0.60 -2.61; O -0.49 -2.39 1.57; In -0.34 -0.65 2.93; O 2.09 -2.19 -0.49; Ga 0.54 -3.04 0.14; Zn 1.14 1.08 -2.77; Zn 0.35 -1.85 -2.62; O -1.75 2.73 -0.25; Zn 3.05 -0.46 -1.34; O 3.40 0.37 0.40", "imaginary_wavenumber_cm⁻¹": 173}, "end": {"hydrogen_is": "H on metal", "hydrogen": [{"nearest_O_Å": 2.316, "its_metals": "Ga at 1.67 Å (4 O), Zn at 1.80 Å (4 O)", "Bader_charge_e": -0.45}]}, "end_over_the_start_eV": {"r²SCAN": 0.55, "HSE06": 0.61, "DD-PBE0": 0.64, "HISS": 0.8, "HSE06, relaxed": 0.6}, "barrier_eV": {"r²SCAN": 0.74, "HSE06": 0.78, "DD-PBE0": 0.8, "HISS": 0.85, "HSE06, relaxed": 0.77}, "barrier's_range_across_methods": {"eV": 0.11, "percent_of_their_mean": 14}, "zero-point_change_eV": -0.05, "rates": {"100 °C": {"prefactor_THz": 87.0, "log10_of_the_rate_per_second": {"r²SCAN": 3.9, "HSE06": 3.4, "DD-PBE0": 3.2, "HISS": 2.5, "HSE06, relaxed": 3.6}, "range_in_decades": 1.4, "H's_rate_over_D's": 1.3}, "250 °C": {"prefactor_THz": 72.0, "log10_of_the_rate_per_second": {"r²SCAN": 6.7, "HSE06": 6.4, "DD-PBE0": 6.2, "HISS": 5.7, "HSE06, relaxed": 6.5}, "range_in_decades": 1.0, "H's_rate_over_D's": 1.2}, "400 °C": {"prefactor_THz": 66.0, "log10_of_the_rate_per_second": {"r²SCAN": 8.3, "HSE06": 8.0, "DD-PBE0": 7.8, "HISS": 7.5, "HSE06, relaxed": 8.1}, "range_in_decades": 0.8, "H's_rate_over_D's": 1.1}}, "notes": ["In HISS there is little or no barrier back, so the end wouldn't last."]}]}], "note_on_the_runs": "A run of rough relaxations has up to four, with the time of all and the steps of the longest.", "run_times": ["rough r²SCAN relaxations of a search, in our DFT code, 10 runs (163 atoms): 116 to 651 s each on 8 vCPUs (AMD EPYC).", "rough r²SCAN bands, with their saddles and descents, in our DFT code, 80 runs (163 atoms): 121 to 2,068 s each on 8 vCPUs (AMD EPYC, Intel Xeon).", "a rough r²SCAN saddle and its descents, in our DFT code (163 atoms): 598 s on 4 vCPUs (Intel Xeon).", "r²SCAN saddle search and single point, in our DFT code, 7 runs (163 atoms): 204 to 510 s each on 8 vCPUs (AMD EPYC).", "single points in HSE06, DD-PBE0, HISS, with the search for lower states, in our DFT code, 2 runs (163 atoms): 38 to 48 s each on one H100.", "HSE06 saddle search and single point, in our DFT code (163 atoms): 29 s on one H100.", "r²SCAN relaxation and single point, in our DFT code, 6 runs (163 atoms): 176 to 348 s each on 8 vCPUs (AMD EPYC, AMD EPYC 9755).", "HSE06 relaxation and single point, in our DFT code (163 atoms): 24 s on one H100.", "the whole cell's rough r²SCAN force constants, by finite differences, in our DFT code, 5 runs (163 atoms): 182 to 246 s each on one H100.", "single points in HSE06, DD-PBE0, HISS, with the search for lower states, in our DFT code, 10 runs (163 atoms): 37 to 102 s each on one H200.", "HSE06 saddle search and single point, in our DFT code, 5 runs (163 atoms): 32 to 84 s each on one H200.", "HSE06 relaxation and single point, in our DFT code, 5 runs (163 atoms): 21 to 32 s each on one H200.", "the whole cell's rough r²SCAN force constants, by finite differences, in our DFT code, 6 runs (163 atoms): 156 to 209 s each on one H200.", "single points in r²SCAN, HSE06, DD-PBE0, HISS, with the search for lower states, in our DFT code, 5 runs (163 atoms): 47 to 56 s each on one H100."]}